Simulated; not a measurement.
{"formula": "BaSr3Mg8", "space_group": "P3m1", "property": "relaxed structure and formation energy", "method": {"name": "r²SCAN", "program": "dft", "known_error": "On alloys and other crystals with few anions or none in our tests, it missed measured formation enthalpies by 0.05 eV per atom and volumes by 1.5% on average. Its competing phases and elements may have used any of our builds. Put on one zero, their energies agreed within 0.13 meV per atom in nine of ten, but about one magnetic run in fifty ended in another state."}, "notes": ["A learned potential took the relaxation's first steps, and DFT finished it. No distortion of lower symmetry was looked for, except any that an order of spins or orbitals brings, so the crystal may be unstable against one.", "The hull is built from a list of measured and predicted phases of these elements, in the same method. Most of those were relaxed by a learned potential and then loosely by DFT, which in a few left the potential's cell as it was.", "The states at the Fermi level are averaged over about 0.1 eV.", "A label such as Sr1 counts that element's sites, in the structure's order.", "The formation energy is relative to bcc Ba, fcc Sr (ferromagnetic in r²SCAN, unlike the real metal; the moments lower that metal by about 8 meV per Sr atom) and hcp Mg."], "values": {"formation_energy_eV_per_atom": -0.103, "energy_above_hull_meV_per_atom": 4, "cohesive_energy_eV_per_atom": 1.86, "band_gap_eV": 0.0, "states_at_fermi_level_per_eV_per_atom": 0.73, "unenhanced_sommerfeld_coefficient_mJ_per_K2_per_mol_of_atoms": 1.73, "density_g_per_cm3": 2.57, "volume_Å3_per_atom": 32.08, "magnetic_order": "none", "dimensions_of_bonding": 3, "is_polar": true, "nearest_neighbours_Å": {"Mg–Mg": 3.19, "Sr–Mg": 3.72, "Ba–Mg": 3.78}, "neighbours": {"Ba": "12 Mg (3 at 3.78, 3 at 3.81 and 6 at 3.84 Å) and 4 Sr (3 at 3.96 and 1 at 4.03 Å)", "Sr1": "12 Mg (3 at 3.72, 3 at 3.81 and 6 at 3.82 Å), 3 Sr at 3.96 Å and 1 Ba at 4.03 Å", "Sr2": "12 Mg (3 at 3.75, 6 at 3.80 and 3 at 3.82 Å) and 4 Sr at 3.96 Å", "Sr3": "12 Mg (3 at 3.79, 3 at 3.81 and 6 at 3.83 Å), 3 Ba at 3.96 Å and 1 Sr at 3.96 Å", "Mg1": "6 Mg at 3.19 Å and 6 Sr (3 at 3.81 and 3 at 3.82 Å) [icosahedron]", "Mg2": "6 Mg (3 at 3.23 and 3 at 3.24 Å), 3 Ba at 3.81 Å and 3 Sr at 3.81 Å [icosahedron]", "Mg3": "6 Mg at 3.19 to 3.29 Å, 4 Sr (1 at 3.75, 1 at 3.79 and 2 at 3.82 Å) and 2 Ba at 3.84 Å [icosahedron]", "Mg4": "6 Mg at 3.19 to 3.31 Å, 5 Sr (1 at 3.72, 2 at 3.80 and 2 at 3.83 Å) and 1 Ba at 3.78 Å [icosahedron]"}, "lowest_mixture_of_other_formulas": [{"formula": "SrMg2", "space_group": "P6_3/mmc", "share_of_atoms": 0.75, "formation_energy_eV_per_atom": -0.111, "structure_is_from": "the Materials Project"}, {"formula": "BaMg2", "space_group": "P6_3/mmc", "share_of_atoms": 0.25, "formation_energy_eV_per_atom": -0.097, "structure_is_from": "the Materials Project"}], "energy_above_that_mixture_meV_per_atom": 4}, "structure": {"cell": {"a": 6.514, "c": 10.475}, "sites": [["Ba", "1a", 0, 0, 0], ["Sr", "1a", 0, 0, 0.3843], ["Sr", "1b", "1/3", "2/3", 0.5025], ["Sr", "1b", "1/3", "2/3", 0.8808], ["Mg", "1c", "2/3", "1/3", 0.441], ["Mg", "1c", "2/3", "1/3", 0.9417], ["Mg", "3d", 0.5015, 0.4985, 0.1942], ["Mg", "3d", 0.8308, 0.1692, 0.6887]], "relaxed_in": "r²SCAN", "before_relaxation": {"source": "a calculated one from the Alexandria database", "space_group": "P3m1", "cell": {"a": 6.525, "c": 10.412}, "sites": [["Ba", "1a", 0, 0, 0], ["Sr", "1a", 0, 0, 0.3831], ["Sr", "1b", "1/3", "2/3", 0.5003], ["Sr", "1b", "1/3", "2/3", 0.8781], ["Mg", "1c", "2/3", "1/3", 0.4386], ["Mg", "1c", "2/3", "1/3", 0.9389], ["Mg", "3d", 0.5003, 0.4997, 0.1933], ["Mg", "3d", 0.8323, 0.1677, 0.6863]]}}, "notes_on_the_results": {"notes": ["Another structure of this formula, one from Alexandria in space group R3m, lies 3 meV per atom above the crystal, which counts as a tie, and has nearly the same volume.", "No moments survive from a start with parallel spins."]}, "run_times": {"relaxation_and_ground_state": ["The learned potential PET-MAD, first guess at the structure, which DFT may not use (12 atoms): 11 s on 4 vCPUs (AMD EPYC).", "r²SCAN single point, 3 runs (12 atoms): from 13 s (144 k-points, light settings) to 44 s (36 k-points, spin-polarised) on 4 vCPUs (AMD EPYC), summing to 82 s.", "r²SCAN single point (12 atoms, 144 k-points, spin-polarised, light settings): 11 s on 16 vCPUs (AMD EPYC).", "r²SCAN relaxation, 2 runs (12 atoms): 13 s (288 k-points, 3 steps) and 18 s (144 k-points, 5 steps) on 16 vCPUs.", "r²SCAN single point with band energies (12 atoms, 144 k-points, bands at 103 k-points): 16 s on 16 vCPUs (AMD EPYC).", "Together these used 22 vCPU-minutes."]}}